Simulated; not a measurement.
{"property": "adsorption energy", "adsorbate": "EtOH", "adsorbate_name": "ethanol", "adsorbate_formula": "C2H6O", "surface": "bare β-Mo₂N(001)", "series": ["Adsorption of water and the alcohols, ROH, on bare β-Mo₂N(001), changing the group R", "Adsorption of ethyl compounds, EtX, on bare β-Mo₂N(001), changing the head group X", "Adsorption of EtOH on the bare (100) faces of cubic nitrides and carbides, changing the compound"], "definition": "The energy of the slab with one adsorbate, less those of the relaxed clean slab and the free adsorbate, so that a negative one means binding. It has no zero-point, thermal or spin–orbit term.", "method": "Plane-wave PAW DFT, with a dipole correction and Gaussian smearing of 0.2 eV, extrapolated to none. r²SCAN+rVV10 relaxed the slabs at a cutoff of 570 eV with a shifted 2×2 mesh, and their energies are single points with a Γ-centred 3×3 mesh. rev-vdW-DF2 and vdW-DF2 each relaxed the lowest structure and its references again, with no search of its own (so a looser form may be lower in it) and with the slab scaled to its own lattice, at 510 eV (570 for vdW-DF2). The free adsorbate is in a box, at Γ with 0.01 eV of smearing, relaxed from a conformer that the learned potential OrbMol chose. The DFT code's cutoffs are the middle of a smooth edge, and its single points have its search for lower electronic states. The slab's runs have no spin, though r²SCAN+rVV10 would lower the clean one's free energy at this smearing by 0.04 eV by making it magnetic, which is probably an artefact.", "slab": "The slab was cut from the bulk crystal, with 4 atomic layers. The lowest 2 are held at the bulk's places. The best arrangements from annealing with the learned potential PET-MAD-S were at most 0.01 eV lower in DFT. Its cell has 64 Mo and 32 N, and one adsorbate on one side, which is 0.69 per nm².", "search": "The learned potential PET-MAD with D3 and another learned potential proposed poses from 240 starts and 48 further moves. DFT took a few steps in 10 trials, and went on to relax 4. The search was for the whole molecule, and didn't look for its reactions, whose products may lie much lower. Starts were put in contact, so a barrier may lie between the gas and a structure here.", "known_errors": "Against 5 measured energies of small molecules on RuO₂, IrO₂ and TiN, r²SCAN+rVV10 failed our check. It missed them by 0.47 eV on average (41% of their mean), mostly binding too strongly. The other methods' errors in the energies were 31% in rev-vdW-DF2, 17% in vdW-DF2 and 36% in RPBE. Against the RPA on its own structures, on Cu, Ru, Mo and TiN, r²SCAN+rVV10 bound molecules more strongly by 0.42 eV on average (44%, in 38 cases), and atoms and radicals by 0.45 eV (12%, in 17). rev-vdW-DF2 did so by 21% and 13%. In 70 random cases, two searches that were at least as thorough as this one differed by over 0.05 eV in five (by up to 1.2 eV, or about 50%), and in a sixth only one of them found a minimum with the molecule whole. So a lower structure is missed in a few per cent or more. In 25 cases, 1.3 to 2 times the area moved the energy by 0.02 eV on average (1%), and 0.19 at most. On ten metallic faces two more held layers moved CO's and O's energies by 0.06 eV on average (2%), and by 0.13 at most.", "notes": ["The energies here count from a higher, metastable form."], "adsorption_energy_eV": {"r²SCAN+rVV10": -1.13, "rev-vdW-DF2": -1.0, "vdW-DF2": -0.89}, "agreement": "The 3 functionals agree on the sign. They span 0.24 eV, or 21% of r²SCAN+rVV10's value.", "log10_of_the_desorption_rate_per_s": {"about": "Only an estimate, which takes the binding energy for the barrier. Its prefactor of 1e16 per second is assumed, and could be off by two or three powers of ten. Each 0.1 eV of error in the energy is about another, and r²SCAN+rVV10 mostly binds too strongly, so the true rate is probably higher, and may lie outside the range. A reaction may come first.", "150 °C": {"r²SCAN+rVV10": 3, "range_over_the_functionals": [3, 5]}, "300 °C": {"r²SCAN+rVV10": 6, "range_over_the_functionals": [6, 8]}}, "in_r²SCAN+rVV10": {"geometry": {"about": "A bond here is a distance within 0.4 Å of the sum of two covalent radii, or 0.3 Å with H.", "binding": "Its O is bonded to 1 Mo of the surface.", "bonds_to_the_surface": {"adsorbate O (which had bonds to 1 C and 1 H) to surface Mo (which had 3 N among its neighbours)": {"ang": [2.27], "bond_index_ICOBI": [0.28]}}, "height_of_its_lowest_O_over_the_outermost_Mo_and_N_ang": 2.15, "its_most_changed_bonds_free_and_adsorbed_ang": {"C–O": [[1.426, 1.454]]}, "angles_free_and_adsorbed_deg": {"at its bonded O": [[108.3], [108.1]]}, "largest_move_in_the_slab_but_for_H_ang": {"N": 0.06}, "shortest_distance_to_its_periodic_images_ang": 8.39}, "parts_of_the_energy_eV": {"straining_the_slab": 0.07, "straining_the_adsorbate": 0.04, "joining_the_two_in_those_shapes": -1.24}, "rVV10's_term_within_the_whole_eV": -0.32, "bader_charges_e": {"net_on_the_adsorbate's_atoms": -0.02, "at_its_closest_bonds_before_and_after": {"adsorbate O (which had bonds to 1 C and 1 H)": [-1.11, -1.15], "surface Mo (which had 3 N among its neighbours)": [0.94, 1.06]}}, "dipole_of_the_free_adsorbate_debye": 1.54, "work_function_clean_and_covered_eV": [3.79, 3.23], "d_band_centre_of_the_clean_site_from_the_fermi_level_eV": {"Mo": -0.35}, "structure": {"about": "In Å, from the slab's nearest atom, with z along the outward normal.", "cell_ang": [[12.014, 0.0, 0.0], [0.0, 12.014, 0.0], [0.0, 0.0, 27.0]], "adsorbate": ["C -0.09 2.10 3.23", "C -0.82 0.79 3.11", "O -0.06 -0.11 2.26", "H -0.08 2.64 2.27", "H 0.94 1.95 3.55", "H -0.60 2.74 3.95", "H -0.93 0.31 4.09", "H -1.82 0.93 2.67", "H -0.44 -1.00 2.35"], "nearest_atoms_of_the_slab": ["Mo 0.00 0.00 0.00", "Mo 0.00 2.99 -0.13", "N -1.51 -1.53 0.22", "N 1.53 1.49 0.22", "N -1.51 4.49 0.26", "Mo -3.02 -0.03 -0.14", "Mo -0.02 -3.04 -0.14", "Mo -3.01 2.97 -0.04", "N -4.51 1.48 0.26", "Mo 3.03 3.01 -0.04"]}}, "as_the_other_functionals_relaxed_it": {"rev-vdW-DF2": {"lattice_longer_by_percent": 0.3, "bond_from_its_O_to_Mo_ang": 2.27}, "vdW-DF2": {"lattice_longer_by_percent": 2.9, "bond_from_its_O_to_Mo_ang": 2.32}}, "orbital_levels_from_the_vacuum_eV": {"about": "An empty level within 1.2 eV of the vacuum is left out.", "r²SCAN+rVV10": {"free_adsorbate": {"highest_filled": -6.51}}}, "runs_below": "They are those on the slab with its adsorbate, and any that ran out of memory. The references' had like inputs, and are left out with their warnings. The first steps were stopped after six on purpose, which the DFT code can call a failure.", "run_times": ["relaxations with a learned potential, and not DFT (105 atoms): 25 s on one shared H100.", "search for poses with the learned potential PET-MAD-S 1.6.0 and D3 (105 atoms): 1,370 s on 16 vCPUs (AMD EPYC).", "r²SCAN+rVV10 first steps from several poses in the DFT code, 3 runs (105 atoms): 1,151 to 2,438 s each on 8 vCPUs (Intel Xeon).", "r²SCAN+rVV10 relaxation, 4 runs (105 atoms): 933 to 3,480 s each on 8 vCPUs (AMD EPYC, Intel Xeon).", "r²SCAN+rVV10 single point, 3 runs (105 atoms): 330 to 1,263 s each on 16 vCPUs (AMD EPYC, Intel Xeon).", "rev-vdW-DF2 relaxation (105 atoms): 571 s on 8 vCPUs (Intel Xeon).", "rev-vdW-DF2 single point (105 atoms): 267 s on 16 vCPUs (Intel Xeon).", "vdW-DF2 relaxation (105 atoms): 1,779 s on 8 vCPUs (Intel Xeon).", "vdW-DF2 single point (105 atoms): 125 s on 16 vCPUs (AMD EPYC)."]}